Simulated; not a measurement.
{"material": "amorphous Si₆₃Ca₃₇ oxynitride with 48% N", "nominal_atomic_percent": {"Ca": 15.99, "N": 27.26, "O": 29.53, "Si": 27.22}, "how_its_cells_were_made": "The learned potential PET-MAD-S 1.6 cooled 6 melts of about 100 atoms (starting temperature 4000 to 4300 K) at 88 to 94 K/ps, with its pressure corrected to DFT's, to 45% of their starting temperature, and then to 300 K in a few ps. VASP, in r²SCAN+rVV10 without spin, then relaxed each glass's atoms and volume at 0 K. Springs kept the hot anions from pairing. So fast a quench leaves more disorder than a real glass has, and the composition may really crystallise or unmix.", "cell": "Number 2 of 6. One cell's values scatter about the glass's.", "atoms_in_the_cell": {"Ca": 16, "N": 26, "O": 29, "Si": 26}, "structure": {"method": "A learned potential's quench, last relaxed in r²SCAN+rVV10 by our DFT code.", "cubic_cell_side_angstrom": 10.755, "positions_angstrom": {"Ca": [[1.73, 4.77, 8.32], [4.21, 10.56, 2.28], [7.93, 7.12, 8.33], [7.79, 5.42, 1.71], [1.98, 8.33, 6.4], [6.29, 1.93, 5.74], [7.96, 0.32, 8.76], [3.82, 2.24, 9.78], [0.86, 4.18, 1.03], [6.77, 6.03, 5.19], [10.32, 5.66, 5.41], [7.16, 8.95, 2.98], [1.29, 0.02, 3.73], [10.57, 1.95, 6.9], [2.15, 7.57, 2.01], [4.15, 3.5, 2.57]], "N": [[8.01, 3.57, 9.6], [4.56, 8.26, 2.81], [5.79, 6.05, 7.44], [6.91, 9.65, 0.05], [3.52, 9.71, 4.91], [6.37, 0.8, 2.12], [0.17, 3.95, 3.5], [8.85, 6.1, 10.35], [4.12, 9.08, 0.1], [8.03, 9.34, 7.15], [9.1, 4.8, 7.65], [2.35, 0.39, 10.05], [6.23, 1.55, 10.04], [6.31, 3.57, 1.26], [9.63, 8.74, 9.98], [10.24, 10.27, 5.54], [8.87, 8.17, 1.58], [1.95, 10.03, 1.52], [3.82, 3.86, 7.4], [6.15, 8.42, 5.08], [8.69, 0.43, 0.53], [3.96, 5.77, 1.37], [1.44, 3.17, 5.88], [8.64, 2.63, 2.35], [1.94, 2.15, 8.13], [0.41, 1.75, 1.22]], "O": [[1.57, 8.68, 9.62], [3.88, 8.17, 7.37], [3.97, 6.81, 5.0], [2.68, 10.42, 7.4], [0.44, 6.67, 0.87], [5.57, 10.58, 6.66], [7.57, 10.73, 4.87], [2.77, 4.2, 10.37], [9.16, 7.56, 5.53], [8.48, 4.62, 4.28], [3.23, 1.79, 1.21], [0.23, 10.72, 8.49], [6.09, 2.88, 3.81], [2.72, 4.66, 4.06], [8.36, 1.98, 7.35], [3.82, 6.35, 9.31], [3.84, 1.52, 6.07], [0.03, 4.22, 9.74], [6.49, 3.57, 7.27], [2.32, 2.08, 3.59], [5.91, 8.03, 9.04], [5.32, 4.27, 9.66], [6.08, 7.27, 0.77], [6.21, 6.15, 3.05], [1.54, 7.13, 4.11], [1.77, 6.01, 6.33], [10.64, 8.38, 7.52], [9.67, 0.25, 3.04], [9.31, 2.06, 4.86]], "Si": [[2.58, 9.57, 10.67], [9.31, 4.76, 9.44], [4.53, 8.32, 4.51], [5.63, 8.54, 10.56], [1.58, 3.37, 4.23], [9.78, 7.28, 0.4], [1.83, 0.95, 0.91], [3.96, 5.27, 10.53], [1.81, 0.57, 8.5], [9.17, 0.42, 4.6], [5.25, 4.52, 7.83], [6.81, 9.61, 6.02], [3.91, 10.63, 6.27], [6.85, 0.55, 0.53], [9.62, 1.32, 1.68], [4.77, 7.18, 8.18], [2.51, 6.08, 4.88], [6.85, 2.43, 2.44], [6.57, 3.19, 10.42], [2.81, 2.69, 6.76], [0.13, 9.13, 8.97], [9.49, 8.93, 6.33], [9.37, 3.38, 3.74], [5.11, 6.83, 2.06], [8.03, 3.48, 7.88], [8.62, 9.43, 0.45]]}}, "density": {"method": "The volume that VASP's r²SCAN+rVV10 gave after the learned potential's quench.", "known_error": "It was 4% from the measured density (root mean square) in 45 oxide glasses and dense films.", "g_per_cm3": 2.94}, "thermal_conductivity": {"method": "Calculated by the harmonic theory of Allen and Feldman, in r²SCAN+rVV10 without spin, by our plane-wave PAW DFT code. That relaxed the cell's atoms again at its volume, to 0.003 eV/Å, and found its force constants by perturbation theory, at 500 eV and Γ. They were interpolated to 4×4×4 wavevectors, with the long-ranged forces of the Born charges. A mode's diffusivity sums its couplings to the others by the heat flux, and we gave that sum's delta function a Gaussian's standard deviation of 1.4 meV, which is four spacings of the lower half of the modes. The modes have Bose–Einstein statistics, and the structure is frozen at every temperature. Anharmonicity, the long free paths of sound waves, any electrons' heat and a film's interfaces are left out.", "known_error": "It usually reads low, and it failed its check on films. For about 55 bulk oxide glasses at room temperature, it gave a median 0.8 of the measured value, and 0.65 to 1.1 for eight in ten. About a quarter of those were measured as diffusivities, which we multiplied by our own heat capacities. For 19 oxide and nitride films the median was 0.8 too, but that range was 0.5 to 1.6, and it predicted the changes between one laboratory's films no better than assuming none. In–Zn and In–Ga–Zn oxides read 0.45 to 0.75, and no oxide of Hf or Zr could be checked. Other temperatures are nearly unchecked, and the cold values can be much lower still, as Si₃N₄'s was at 100 K.", "at_300_k_w_per_m_k": 0.932, "along_x_y_and_z_at_300_k_w_per_m_k": [0.994, 0.937, 0.865], "by_temperature_w_per_m_k": {"100 K": 0.465, "150 K": 0.651, "200 K": 0.778, "250 K": 0.867, "300 K": 0.932, "400 K": 1.02, "500 K": 1.07, "600 K": 1.1}}, "dielectric_response": {"method": "Perturbation theory in r²SCAN+rVV10 by our DFT code, on a shifted 2×2×2 mesh, with the ions' part from the harmonic modes at Γ. One soft mode can dominate that part in a cell.", "known_error": "These weren't themselves checked against measurements. In 356 oxide cells both constants were a median 2% above those of a method in VASP, whose static constant erred by about 25% against measured oxides. That one was 1.6 to 1.8 times too high for five of nine films with much La or Zr, and only 0.4 to 0.6 of the four highest measured constants, those of Nb₂O₅, SrTa₂O₆, LaLuO₃ and a bismuth borate.", "electronic_dielectric_constant": 3.36, "static_dielectric_constant": 15.1, "mean_born_charges_e": {"Ca": 2.4, "N": -2.29, "O": -1.99, "Si": 3.03}}, "run_times": ["r²SCAN+rVV10 relaxation, perturbation theory with a field and Allen–Feldman sums in our DFT code (97 atoms): 354 s on 16 vCPUs (AMD EPYC)."]}